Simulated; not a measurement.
{"series": "Fluorite oxides with 2 Sr on cation sites and 2 W on cation sites, in a cell of 32 formula units, stress-free", "what_changes": "the host", "about": "These values are gathered from the members' own records, and the series may have further members that aren't given here. A pair of members is compared in the methods that have both. The methods disagree on it if two put it in opposite orders, each by more than any stated margin, and it's otherwise too close to tell if one is within that margin. Signs are counted likewise. A percentage is null where the mean size is within the margin. Agreement between methods doesn't show that they're right.", "quantities": [{"quantity": "the monoclinic (P2₁/c) phase's energy over the polar phase's, in meV per formula unit"}, {"quantity": "the tetragonal (P4₂/nmc) phase's energy over the polar phase's, in meV per formula unit"}, {"quantity": "the polar phase's gap, in eV", "methods_and_checks": ["DFT, from structures that the learned potential PET-MAD proposed. Each semilocal functional has its own relaxations, and any other method is a single point on those of r²SCAN+rVV10. The gap counts a defect's level. The nearest checks against measurements follow. The HSE06 gap, against a film of Hf0.5Zr0.5O2: 6% too high on 1 value (mark 10%). This met our marks."], "members": [{"member": "Hf0.5Zr0.5O2", "r²SCAN+rVV10": 2.95, "r²SCAN": 2.98, "PBEsol": 2.58, "HSE06": 4.0}, {"member": "HfO2", "r²SCAN+rVV10": 2.88, "r²SCAN": 2.92, "PBEsol": 2.52, "HSE06": 3.94}, {"member": "ZrO2", "r²SCAN+rVV10": 3.0, "r²SCAN": 3.04, "PBEsol": 2.62, "HSE06": 4.04}], "agreement": {"margin": 0.03, "all methods": {"on_each_member's_sign": {"agree": 3, "disagree": 0}, "on_each_pair's_order": {"agree": 2, "disagree": 0, "too_close_to_tell": 1}}, "r²SCAN against r²SCAN+rVV10": {"on_each_member's_sign": {"agree": 3, "disagree": 0}, "on_each_pair's_order": {"agree": 3, "disagree": 0}, "mean_difference": 0.0367, "mean_absolute_difference_as_percent_of_the_mean_size": 1.2, "mean_absolute_difference_in_changes_between_members_as_percent_of_their_mean_size": 8.3}, "PBEsol against r²SCAN+rVV10": {"on_each_member's_sign": {"agree": 3, "disagree": 0}, "on_each_pair's_order": {"agree": 3, "disagree": 0}, "mean_difference": -0.37, "mean_absolute_difference_as_percent_of_the_mean_size": 12.6, "mean_absolute_difference_in_changes_between_members_as_percent_of_their_mean_size": 16.7}, "HSE06 against r²SCAN+rVV10": {"on_each_member's_sign": {"agree": 3, "disagree": 0}, "on_each_pair's_order": {"agree": 3, "disagree": 0}, "mean_difference": 1.05, "mean_absolute_difference_as_percent_of_the_mean_size": 35.7, "mean_absolute_difference_in_changes_between_members_as_percent_of_their_mean_size": 16.7}}}, {"quantity": "the barrier to uniform reversal by the tetragonal structure, in meV per formula unit"}, {"quantity": "the barrier to uniform reversal across the cation planes, in meV per formula unit"}, {"quantity": "the barrier on the lowest free path found, in meV per formula unit"}, {"quantity": "the polarisation that reverses by the tetragonal structure, in μC/cm²", "methods_and_checks": ["DFT, from structures that the learned potential PET-MAD proposed. Each semilocal functional has its own relaxations, and any other method is a single point on those of r²SCAN+rVV10. The nearest checks against measurements follow, for r²SCAN+rVV10. The polarisation by the tetragonal route, against spontaneous ones inferred from Y-doped HfO2 films: 12% off on 3 values (mark 20%). This met our marks. That polarisation, against √3 times the remanent one of (111) HfO2 films with Ce, Y or Zr: 2.1 times as large on 5 values (mark 20%); the changes are 46% off; 2 of 2 go the right way. This missed our marks. A remanent value counts only the part of a film that is polar and switches."], "members": [{"member": "Hf0.5Zr0.5O2", "r²SCAN+rVV10": 51.0, "r²SCAN": 47.9, "PBEsol": 51.5}, {"member": "HfO2", "r²SCAN+rVV10": 51.8, "r²SCAN": 49.1, "PBEsol": 52.0}, {"member": "ZrO2", "r²SCAN+rVV10": 50.6, "r²SCAN": 44.4, "PBEsol": 51.4}], "agreement": {"margin": 0.3, "all methods": {"on_each_member's_sign": {"agree": 3, "disagree": 0}, "on_each_pair's_order": {"agree": 2, "disagree": 0, "too_close_to_tell": 1}}, "r²SCAN against r²SCAN+rVV10": {"on_each_member's_sign": {"agree": 3, "disagree": 0}, "on_each_pair's_order": {"agree": 3, "disagree": 0}, "mean_difference": -4.0, "mean_absolute_difference_as_percent_of_the_mean_size": 7.8, "mean_absolute_difference_in_changes_between_members_as_percent_of_their_mean_size": 291.7}, "PBEsol against r²SCAN+rVV10": {"on_each_member's_sign": {"agree": 3, "disagree": 0}, "on_each_pair's_order": {"agree": 2, "disagree": 0, "too_close_to_tell": 1}, "mean_difference": 0.5, "mean_absolute_difference_as_percent_of_the_mean_size": 1.0, "mean_absolute_difference_in_changes_between_members_as_percent_of_their_mean_size": 50.0}}}, {"quantity": "the polarisation that reverses across the cation planes, in μC/cm²", "methods_and_checks": ["DFT, from structures that the learned potential PET-MAD proposed. Each semilocal functional has its own relaxations, and any other method is a single point on those of r²SCAN+rVV10. The nearest checks against measurements follow, for r²SCAN+rVV10. The polarisation by the tetragonal route, against spontaneous ones inferred from Y-doped HfO2 films: 12% off on 3 values (mark 20%). This met our marks. That polarisation, against √3 times the remanent one of (111) HfO2 films with Ce, Y or Zr: 2.1 times as large on 5 values (mark 20%); the changes are 46% off; 2 of 2 go the right way. This missed our marks. A remanent value counts only the part of a film that is polar and switches."], "members": [{"member": "Hf0.5Zr0.5O2", "r²SCAN+rVV10": 68.1, "r²SCAN": 70.2, "PBEsol": 68.1}, {"member": "HfO2", "r²SCAN+rVV10": 68.5, "r²SCAN": 70.4, "PBEsol": 68.5}, {"member": "ZrO2", "r²SCAN+rVV10": 67.8, "r²SCAN": 70.6, "PBEsol": 67.8}], "agreement": {"margin": 0.3, "all methods": {"on_each_member's_sign": {"agree": 3, "disagree": 0}, "on_each_pair's_order": {"agree": 0, "disagree": 0, "too_close_to_tell": 3}}, "r²SCAN against r²SCAN+rVV10": {"on_each_member's_sign": {"agree": 3, "disagree": 0}, "on_each_pair's_order": {"agree": 0, "disagree": 0, "too_close_to_tell": 3}, "mean_difference": 2.27, "mean_absolute_difference_as_percent_of_the_mean_size": 3.3, "mean_absolute_difference_in_changes_between_members_as_percent_of_their_mean_size": 128.6}, "PBEsol against r²SCAN+rVV10": {"on_each_member's_sign": {"agree": 3, "disagree": 0}, "on_each_pair's_order": {"agree": 2, "disagree": 0, "too_close_to_tell": 1}, "mean_difference": 0.0, "mean_absolute_difference_as_percent_of_the_mean_size": 0.0, "mean_absolute_difference_in_changes_between_members_as_percent_of_their_mean_size": 0.0}}}]}